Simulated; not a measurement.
{"step": "Ir(MeCp)(cod)* → Ir(cyclo[C(CH2)CHCHCHCH])(cod)* + H*", "covered_by": "CO*, 14 in the cell, or 7.7 a nm²", "abbreviations": {"MeCp": "methylcyclopentadienyl, C6H7", "cod": "1,5-cyclooctadiene, C8H12"}, "face": "Ir(211)", "about": "Part of a network of reactions for the thermal atomic layer deposition of Ir on itself. The slab was cut from the crystal at rev-vdW-DF2's lattice (a = 3.859 Å), and is 8.5 Å thick, with its lowest 50% of atoms held. It has (111) terraces three atoms wide, between (100) steps. In rev-vdW-DF2's tests of this slab with Cl, CO and an adatom, a finer k-mesh than the energies' moved an energy of adsorption by up to 0.008 eV (0.4%), a wider cell (where the site was the same) by 0.009 eV (0.5%), and more held layers by 0.02 eV (1.2%), where the percentages are of those energies' mean size.", "method": "Plane-wave PAW DFT in our DFT code. rev-vdW-DF2 made the structures and vibrations, from starts that learned potentials proposed, and r²SCAN+rVV10, optB88-vdW and RPBE are single points on those structures. optB88-vdW is close kin to rev-vdW-DF2, so their agreement shows little. RPBE has no dispersion, so it binds large fragments too weakly, to the slab and to each other. A star marks what is adsorbed. Energies are electronic, with no zero-point energy unless they say so. PET-MAD ran with D3 dispersion. The slab is Ir120, with its lowest 60 atoms held, in a cell of 1.82 nm² by 30 Å, with a dipole correction. Its k-mesh is 2×2 shifted for structures and 2×2 shifted for energies, which are extrapolated from a Gaussian smearing of 0.2 eV. Each energy had a search for lower electronic states. rev-vdW-DF2's also tested for a magnet, and the other methods have spin only where it found one. In a bond or a structure the slab's atoms are marked (s) and the layer's (l), and z is from the slab's highest atom under the layer alone. Atoms count as bonded within 1.22 times the sum of their covalent radii plus 0.1 Å, and hollows of different stacking aren't told apart. Wavenumbers are with the slab held still, so by the reduced mass the stretch of a bond to one of its atoms is too low, by up to about half where that atom is much the lighter. The layer is held still too, so the stretch of a heavy atom's bond to one of its light atoms can be several times too low. The layer's copies are spectators, and whatever the equation names is added to them. Every structure has that same count, which stay whole on the slab but are arranged anew, and its energy is taken against the layer alone, as its own search arranged it, which needn't be the lowest way. What is added can squeeze the spectators into the rest of a small cell, which can cost more than on a wide face at this coverage. Only a metal atom that is added, bare or in a complex, may bond to spectators, and not if one of its ligands is their like. Any other bond to one counts as another species, and so as another step. Whether such a layer would form, or last at a process's temperature, isn't tested here. Each reactant and product is at its lowest found, in a cell of its own with the whole layer. But Ir(MeCp)(cod)* was sought by landing the free molecule, so a lower form may lie behind a barrier. A path may pass through such a form, and the values still count from the given one.", "the_layer_alone_in_rev-vdW-DF2": {"copies_by_their_bonds": {"C to 1 Ir": 14}}, "search": "The learned potential PET-MAD began 18 scans and 40 guesses with the bonds half made, tried tops in 64 further arrangements of the spectators, and refined the lowest. DFT tried 3 of its lowest paths, and a lower one may exist. Moves between sites, of the spectators too, are taken to be faster than the step.", "known_errors": ["Against 15 barriers of small molecules on Ru, Rh, Ir and NiAl, derived from measurements (three are those of functionals that match molecular beams, one of them RPBE), the mean absolute error was 0.41 eV (46% of the mean size) in rev-vdW-DF2, 0.50 (55%) in r²SCAN+rVV10, 0.35 (39%) in optB88-vdW and 0.16 (18%) in RPBE. On average rev-vdW-DF2 put the 7 from the gas 0.56 eV (77%) too low, the 5 splittings on the surface 0.29 eV (31%) too low and the 3 recombinations 0.28 eV (22%) too high. In rev-vdW-DF2, 29 differences between them of over 0.2 eV (0.87 on average) were 58% off, and 86% had the right sign. So rev-vdW-DF2 missed our pass mark (0.2 eV and 25%, with differences under 50% off and 85% right in sign). RPBE met it. Trends between faces are barely tested. No measured case had a halogen, a precursor or a large ligand, or was on Mo or a silicide.", "In all 26 whole reactions that were checked against tabulated enthalpies (of metal halides, carbonyls and RuO₄), all four methods put the way from the gaseous precursor to the film too far uphill, by a mean 1.6 to 1.9 eV a molecule (47% to 57% of the mean size). Their spread doesn't show this error, and how it's shared among the steps is unknown.", "That check is of clean faces. Among spectators only two values were checked, water's binding among O on Ru and CO's barrier to burning among O on Rh (with 0.44 of a layer, against the measured 0.5), and the mean absolute error was 0.18 eV (20% of the mean size) in rev-vdW-DF2, 0.33 (37%) in r²SCAN+rVV10, 0.18 (21%) in optB88-vdW and 0.27 (30%) in RPBE. These are too few for a pass.", "A lower arrangement may exist. A fragment that is no step's reactant has seldom had such a start.", "Of 161 random states and tops on covered faces, a search twice as long from another seed found one lower by over 0.1 eV for 29 (18%), by 1.12 eV at most, and only a higher one for 25. It found one for 1 of the 2 that had none.", "In 14 random cases with no spin in the narrower cells, VASP's r²SCAN+rVV10 gave the saddles' heights over their two ends within 0.008 eV of this program's on average (1.0% of their mean size), and 0.04 eV at worst."], "outcome": "The top is a saddle that was converged on DFT's forces, with a negative curvature along its mode. DFT relaxations from its two sides gave the structures before and after it. Those could stop at 0.05 eV/Å, so either may be a shelf and no true minimum.", "top_above_the_reactants_eV": {"covered": {"rev-vdW-DF2": 0.56, "r²SCAN+rVV10": 0.56, "optB88-vdW": 0.51, "RPBE": 0.56, "range": "0.05 eV, 9% of their mean size (0.05 eV without RPBE)"}, "clean": {"rev-vdW-DF2": 0.5, "r²SCAN+rVV10": 0.44, "optB88-vdW": 0.66, "RPBE": 0.62}}, "top_above_the_free_molecule_eV": {"covered": {"rev-vdW-DF2": -0.81, "r²SCAN+rVV10": -1.29, "optB88-vdW": -0.9, "RPBE": 2.13, "range": "3.42 eV, 267% of their mean size (0.48 eV without RPBE)", "signs": "differ, but only by RPBE's"}, "clean": {"rev-vdW-DF2": -3.87, "r²SCAN+rVV10": -4.63, "optB88-vdW": -3.58, "RPBE": -0.51}}, "rise_of_the_top_from_the_clean_face_eV": {"rev-vdW-DF2": 3.07, "r²SCAN+rVV10": 3.34, "optB88-vdW": 2.68, "RPBE": 2.63, "range": "0.71 eV, 24% of their mean size (0.66 eV without RPBE)", "signs": "agree"}, "rates": {"about": "By transition-state theory, at kT/h over the highest in free energy of the top and the two sides, with no tunnelling, diffusion or count of equivalent paths. Where two fragments meet, a constant is per site, and is to be multiplied by both coverages. The adsorbate's atoms vibrate harmonically on a rigid slab, with imaginary modes and those under 50 cm⁻¹ raised to that, which understates the entropy of what is loosely bound. They leave out the layer's own vibrations and the entropy of its arrangements. The products apart have no energy here, so no rise to them is counted.", "°C": [200, 300, 400], "forward": {"rev-vdW-DF2_zero_point_change_to_the_top_eV": -0.11, "rev-vdW-DF2_prefactor_over_the_top_at_300_°C_per_s": "5.2e+12", "log10_rate_constant_per_s": {"rev-vdW-DF2": [7.9, 8.8, 9.4], "r²SCAN+rVV10": [7.9, 8.8, 9.4], "optB88-vdW": [8.5, 9.3, 9.8], "RPBE": [7.9, 8.8, 9.4], "range": [0.6, 0.5, 0.4], "range_without_RPBE": [0.6, 0.5, 0.4]}}, "from_the_gas": {"about": "Of an ideal gas that is trapped at every collision, and then either leaves or takes this step, on 15 sites a nm². It assumes a free way to where the path begins, which may be a ready hole in the layer, so the real chance may be orders of magnitude lower.", "collisions_per_site_and_s_at_10_Pa": [4100.0, 3800.0, 3500.0], "log10_chance_per_collision_if_the_way_in_is_free": {"rev-vdW-DF2": [0.0, 0.0, -0.1], "r²SCAN+rVV10": [0.0, 0.0, 0.0], "optB88-vdW": [0.0, 0.0, 0.0], "RPBE": [-28.1, -24.2, -21.4], "range": [28.1, 24.2, 21.4], "range_without_RPBE": [0.0, 0.0, 0.1]}}}, "in_rev-vdW-DF2": {"apart": {"Ir(MeCp)(cod)*": "C to 1 Ir (×4)"}, "along_the_path": {"before": {"eV_against_the_top_on_the_structures_mesh": -0.53, "parting_C2–H4_Å": 1.14, "bonded": "C to 1 Ir (×4)"}, "top": {"eV_against_the_top_on_the_structures_mesh": 0.0, "parting_C2–H4_Å": 1.43, "bonded": "H to 1 Ir; C to 1 Ir (×4)"}, "after": {"eV_against_the_top_on_the_structures_mesh": -0.33, "parting_C2–H4_Å": 2.24, "bonded": "H to 1 Ir; C to 1 Ir (×4)"}}, "at_the_top": {"bonds_to_the_slab_Å": {"H4–Ir(s)": [1.72], "C7–Ir(s)": [2.18], "C9–Ir(s)": [2.18], "C11–Ir(s)": [2.15], "C13–Ir(s)": [2.23]}, "own_bonds_Å": {"Ir1–C6": 2.16, "C2–C6": 1.42, "C6–C7": 1.47, "C7–C9": 1.44, "C9–C11": 1.49, "Ir1–C13": 2.39, "C6–C13": 1.48, "C11–C13": 1.47, "Ir1–C15": 2.11, "Ir1–C17": 2.11, "C15–C17": 1.44, "C17–C19": 1.51, "C19–C22": 1.54, "Ir1–C25": 2.14, "C22–C25": 1.52, "Ir1–C27": 2.12, "C25–C27": 1.43, "C27–C29": 1.51, "C15–C32": 1.52, "C29–C32": 1.54}, "bader_charge_e": 0.53, "bader_charges_e": {"Ir1": 0.48, "C2": -0.09, "C6": -0.09, "C7": -0.1, "C9": -0.09, "C11": -0.1, "C13": -0.22, "C15": -0.07, "C17": -0.06, "C19": 0.05, "C22": 0.05, "C25": -0.08, "C27": -0.08, "C29": 0.06, "C32": 0.05}, "work_function_eV": {"the_layer_alone": 6.36, "with_it": 4.7}, "wavenumbers_cm-1": "487i 24 28 45 48 66 72 152 161 174 185 189 242 250 317 343 367 379 389 397 410 467 484 491 509 516 554 570 600 662 676 677 724 758 774 789 814 821 822 857 862 863 881 895 901 908 935 955 959 964 985 990 994 999 1040 1044 1058 1069 1144 1153 1167 1197 1204 1212 1213 1219 1260 1272 1280 1285 1314 1322 1332 1334 1346 1350 1399 1405 1423 1432 1439 1443 1467 1521 2917 2921 2957 2964 2974 2976 2994 2999 3004 3015 3025 3030 3050 3096 3104 3111 3121 3129", "to_the_nearest_spectators_Å": ["H8–O(l) 2.28", "H14–O(l) 2.29", "H12–O(l) 2.42"], "structure_Å": "Ir1 0.00 0.00 4.08; C2 1.50 -0.49 2.09; H3 2.08 -1.39 2.31; H4 1.93 -0.28 0.74; H5 1.93 0.46 2.40; C6 0.08 -0.63 2.02; C7 -0.65 -1.91 1.94; H8 -0.20 -2.83 2.31; C9 -2.07 -1.62 1.99; H10 -2.79 -2.28 2.46; C11 -2.25 -0.14 2.01; H12 -3.08 0.32 2.53; C13 -0.91 0.45 1.92; H14 -0.66 1.50 2.12; C15 0.87 -1.08 5.67; H16 1.10 -2.09 5.31; C17 1.75 -0.04 5.25; H18 2.61 -0.33 4.64; C19 1.95 1.28 5.96; H20 2.62 1.15 6.83; H21 2.48 1.95 5.27; C22 0.62 1.94 6.38; H23 0.34 1.63 7.40; H24 0.75 3.03 6.41; C25 -0.50 1.60 5.42; H26 -0.86 2.43 4.80; C27 -1.39 0.50 5.60; H28 -2.37 0.59 5.12; C29 -1.34 -0.48 6.75; H30 -1.73 -0.01 7.67; H31 -2.03 -1.31 6.52; C32 0.08 -1.04 6.98; H33 0.01 -2.05 7.39; H34 0.63 -0.43 7.72; Ir(s) 2.56 0.06 -0.82; Ir(s) -1.51 -2.14 -0.05; Ir(s) -1.99 0.53 -0.02; O(l) 1.36 -4.35 1.64; O(l) 1.22 2.79 2.26; O(l) -5.43 0.79 2.17"}}, "notes": ["Ir(MeCp)(cod)* is bound differently on the clean face (Ir to 4 Ir; C to 1 Ir (×6)), so the two faces' values are of unlike states.", "The two faces' tops are bound in unlike ways, so their difference includes a change of path.", "In RPBE the reactant lies above the free molecule at this structure, so barriers and rates from that state mean little there."], "doubts": ["The barrier to getting through the layer from the gas has no estimate here, and may be what limits this step."], "notes_on_the_results": {"doubts": ["Ir(MeCp)(cod)* on the clean face has a ring that lies on the slab, and holds its Ir by only one carbon, so it's well on the way to splitting."]}, "run_times": ["a search for a fragment's layers with the learned potential PET-MAD (196 atoms): 5,091 s on 16 vCPUs (AMD EPYC).", "anneals by molecular dynamics, and relaxations with a learned potential, and not DFT (148 atoms): 40 s on one shared H100.", "relaxations with a learned potential, and not DFT (148 atoms): 1 s on one shared H100.", "rev-vdW-DF2 relaxation of a slab in our DFT code, 4 runs (148 atoms): 504 to 1,521 s each on 16 vCPUs (AMD EPYC, Intel Xeon).", "rev-vdW-DF2 single point on a slab in our DFT code, with a search for lower electronic states, 3 runs (148 atoms): 193 to 638 s each on 16 vCPUs (AMD EPYC, Intel Xeon).", "a search for a fragment's poses with the learned potential PET-MAD (154 atoms): 2,899 s on 16 vCPUs (Intel Xeon).", "a search for a step's saddles with the learned potential PET-MAD, 2 runs (154 to 182 atoms): 2,458 to 4,135 s each on 16 vCPUs (Intel Xeon).", "a search for a fragment's poses among spectators with the learned potential PET-MAD (182 atoms): 2,889 s on 16 vCPUs (AMD EPYC).", "rev-vdW-DF2 search for a saddle and its ends in our DFT code, with the learned potential PET-MAD choosing the steps (182 atoms): 3,521 s on 16 vCPUs (AMD EPYC).", "r²SCAN+rVV10 single point on a slab in our DFT code, with a search for lower electronic states, 2 runs (148 to 182 atoms): 351 to 937 s each on 16 vCPUs (AMD EPYC, Intel Xeon).", "optB88-vdW single point on a slab in our DFT code, with a search for lower electronic states, 2 runs (148 to 182 atoms): 173 to 264 s each on 16 vCPUs (AMD EPYC, Intel Xeon).", "RPBE single point on a slab in our DFT code, with a search for lower electronic states, 2 runs (148 to 182 atoms): 79 to 93 s each on 16 vCPUs (AMD EPYC).", "a run of our DFT code that needed more memory (182 atoms): 907 s on 16 vCPUs (AMD EPYC).", "rev-vdW-DF2 single point on a slab in our DFT code, with a search for lower electronic states (182 atoms): 454 s on 32 vCPUs (AMD EPYC).", "rev-vdW-DF2 force constants of an adsorbate by finite differences in our DFT code, 6 runs (182 atoms): 1,958 to 3,247 s each on 16 vCPUs (AMD EPYC, Intel Xeon)."]}